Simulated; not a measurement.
{"series": "Wet etching of Si(GeH₃)₃–GeH₃, with 3 further water molecules", "what_changes": "the etchant", "about": "These values are gathered from the members' own records, and the series may have further members that aren't given here. A pair of members is compared in the methods that have both. The methods disagree on it if two put it in opposite orders, each by more than any stated margin, and it's otherwise too close to tell if one is within that margin. Signs are counted likewise. A percentage is null where the mean size is within the margin. Agreement between methods doesn't show that they're right.", "quantities": [{"quantity": "the free-energy barrier at 25 °C, in kJ/mol, as the largest rise from the separate reactants, their complex or an intermediate", "methods_and_checks": ["Each cluster is a free molecule, whose name gives the bond that breaks after a dash, or as atoms 1 and 2 of its SMILES, and one step's rate isn't a film's etch rate. The functionals' values are def2-TZVPD single points by PySCF 2.15.1, in SMD water unless another continuum is named, on B3LYP-D4's structures, which a learned potential proposed, and with B3LYP-D4's vibrations. Any CCSD(T) is Psi4 1.11's DLPNO, with MP2's correction to the basis limit and ωB97M-V's solvation. The separate reactants are the cluster alone, and the etchant with its waters, each at 1 mol/L but for water, which is pure. Every method's barrier is along the path whose top is the lowest found by ωB97M-V, though it may start from a minimum beside that path, and every method's highest free energy is on that same path, which needn't be the lowest by the other methods. These calculations missed their check against measurements. ωB97M-V's barriers are 13 kJ/mol (17%) off on average for molecules in water, and order 49 of 53 clearly different pairs rightly, but its differences are about as far off as the measured ones are large. Against films' etch rates it's 27 kJ/mol (30%) off for Si, Ge and their compounds, and 44 (54%) too low for metals' oxides. It orders only 24 of 35 clear pairs of films rightly, and wrongly makes nitride faster than silica in dilute HF, and Ge slower than Si in H₂O₂.", {"for": ["OH⁻", "H₃O⁺ (hydrolysis)", "water, helped by H₃PO₄", "water, helped by NH₃", "OH⁻ with N(CH₃)₄⁺"], "about": "Water's own path also runs in such a bath, so a barrier above water's doesn't mean that this etchant slows the step."}, {"for": ["H₃O⁺ (hydrolysis)"], "about": "H₃O⁺ has to stay beside the bond, and one of its own few waters attacks, so its barrier is probably higher than in a bath. "}, {"for": ["HF with H₃O⁺", "F⁻ with NH₄⁺", "HF₂⁻ with NH₄⁺", "OH⁻ with N(CH₃)₄⁺", "H₂O₂ with HF, as an oxidant", "H₂O₂ with F⁻, as an oxidant", "H₂O₂ with NH₃, as an oxidant", "H₂O₂ with HCl, as an oxidant", "peracetic acid with HF, as an oxidant", "H₂SO₅, as an oxidant"], "about": "The etchant's parts start together, and the cost of bringing them together from a dilute bath is left out."}, {"for": ["H₂O₂, as an oxidant", "HO₂⁻, as an oxidant", "peracetic acid, as an oxidant", "H₂O₂ with HF, as an oxidant", "H₂O₂ with F⁻, as an oxidant", "H₂O₂ with NH₃, as an oxidant", "H₂O₂ with HCl, as an oxidant", "peracetic acid with HF, as an oxidant", "H₂SO₅, as an oxidant"], "about": "In our oxidations by peroxides, ωB97M-V is on average 14 kJ/mol (about 12% of the barrier) above CCSD(T) at 100 highest saddles whose O–O is over 1.7 Å, by up to 49, but on average level with it at 292 shorter ones. So a barrier with a long O–O is probably too high, and its choice between two mechanisms with unlike O–O lengths is unreliable."}, {"for": ["H₂O₂, as an oxidant", "HO₂⁻, as an oxidant", "peracetic acid, as an oxidant", "H₂O₂ with HF, as an oxidant", "H₂O₂ with F⁻, as an oxidant", "H₂O₂ with NH₃, as an oxidant", "H₂O₂ with HCl, as an oxidant", "peracetic acid with HF, as an oxidant", "H₂SO₅, as an oxidant", "ClO⁻, as an oxidant"], "about": "The products' complex is the lowest oxidised form that was found, which may lie further steps beyond the last saddle."}, {"for": ["ClO⁻, as an oxidant"], "about": "The search sought only the transfer of the oxidant's O, and not of its Cl, which may be much faster."}], "members": [{"member": "water", "note": "Direct. Its record lists a doubt.", "ωB97M-V": 136.5, "PBE0-D3(BJ)": 144.9, "r²SCAN-D4": 140.2, "LC-ωPBE-D3(BJ)": 155.2, "ωB97M-V in C-PCM": 164.9}, {"member": "OH⁻", "note": "Associative.", "ωB97M-V": 55.5, "PBE0-D3(BJ)": 68.4, "r²SCAN-D4": 63.7, "LC-ωPBE-D3(BJ)": 74.1, "ωB97M-V in C-PCM": 58.2}, {"member": "H₃O⁺ (hydrolysis)", "note": "Direct.", "ωB97M-V": 189.0, "PBE0-D3(BJ)": 193.8, "r²SCAN-D4": 189.8, "LC-ωPBE-D3(BJ)": 204.3, "ωB97M-V in C-PCM": 214.0}, {"member": "HF", "note": "Associative. Its record lists a doubt.", "ωB97M-V": 123.2, "PBE0-D3(BJ)": 131.9, "r²SCAN-D4": 125.3, "LC-ωPBE-D3(BJ)": 144.1, "ωB97M-V in C-PCM": 143.8}, {"member": "F⁻", "note": "Associative.", "ωB97M-V": 104.7, "PBE0-D3(BJ)": 119.5, "r²SCAN-D4": 102.4, "LC-ωPBE-D3(BJ)": 125.3, "ωB97M-V in C-PCM": 93.9}, {"member": "HF₂⁻", "note": "Associative.", "ωB97M-V": 108.4, "PBE0-D3(BJ)": 119.4, "r²SCAN-D4": 110.8, "LC-ωPBE-D3(BJ)": 134.3, "ωB97M-V in C-PCM": 104.3}, {"member": "HF with H₃O⁺", "note": "Direct. Its zero leaves out the coming together of HF and H₃O⁺ from a dilute bath, whose free energy is +21 kJ/mol by ωB97M-V at 1 mol/L, from three waters round each.", "ωB97M-V": 143.3, "PBE0-D3(BJ)": 155.1, "r²SCAN-D4": 150.8, "LC-ωPBE-D3(BJ)": 163.5, "ωB97M-V in C-PCM": 176.4}, {"member": "F⁻ with NH₄⁺", "note": "Associative. Its zero leaves out the coming together of F⁻ and NH₄⁺ from a dilute bath, whose free energy is −6 kJ/mol by ωB97M-V at 1 mol/L, from three waters round each.", "ωB97M-V": 132.5, "PBE0-D3(BJ)": 139.7, "r²SCAN-D4": 125.5, "LC-ωPBE-D3(BJ)": 151.0, "ωB97M-V in C-PCM": 121.4}, {"member": "HF₂⁻ with NH₄⁺", "note": "Direct. Its zero leaves out the coming together of HF₂⁻ and NH₄⁺ from a dilute bath, whose free energy is +11 kJ/mol by ωB97M-V at 1 mol/L, from three waters round each.", "ωB97M-V": 108.9, "PBE0-D3(BJ)": 120.7, "r²SCAN-D4": 114.4, "LC-ωPBE-D3(BJ)": 130.9, "ωB97M-V in C-PCM": 122.5}, {"member": "water, helped by H₃PO₄", "note": "Direct. Its record lists a doubt.", "ωB97M-V": 139.2, "PBE0-D3(BJ)": 147.7, "r²SCAN-D4": 144.2, "LC-ωPBE-D3(BJ)": 154.7, "ωB97M-V in C-PCM": 149.5}, {"member": "water, helped by NH₃", "note": "Associative.", "ωB97M-V": 90.7, "PBE0-D3(BJ)": 88.3, "r²SCAN-D4": 83.5, "LC-ωPBE-D3(BJ)": 104.6, "ωB97M-V in C-PCM": 89.9}, {"member": "OH⁻ with N(CH₃)₄⁺", "note": "Associative. Its zero leaves out the coming together of C₄H₁₂N⁺ and OH⁻ from a dilute bath, whose free energy is +6 kJ/mol by ωB97M-V at 1 mol/L, from three waters round each.", "ωB97M-V": 44.1, "PBE0-D3(BJ)": 57.1, "r²SCAN-D4": 59.9, "LC-ωPBE-D3(BJ)": 63.4, "ωB97M-V in C-PCM": 45.1}, {"member": "NH₂O⁻", "note": "Associative.", "ωB97M-V": 78.8, "PBE0-D3(BJ)": 88.7, "r²SCAN-D4": 76.7, "LC-ωPBE-D3(BJ)": 96.4, "ωB97M-V in C-PCM": 71.1}, {"member": "H₂O₂, as an oxidant", "note": "Oxidation in several steps.", "ωB97M-V": 135.3, "PBE0-D3(BJ)": 128.7, "r²SCAN-D4": 101.3, "LC-ωPBE-D3(BJ)": 156.5, "ωB97M-V in C-PCM": 139.1}, {"member": "HO₂⁻, as an oxidant", "note": "Oxidation in several steps.", "ωB97M-V": 84.4, "PBE0-D3(BJ)": 77.4, "r²SCAN-D4": 53.7, "LC-ωPBE-D3(BJ)": 118.5, "ωB97M-V in C-PCM": 78.2}, {"member": "peracetic acid, as an oxidant", "note": "Oxidation in one step.", "ωB97M-V": 130.2, "PBE0-D3(BJ)": 118.4, "r²SCAN-D4": 89.2, "LC-ωPBE-D3(BJ)": 152.2, "ωB97M-V in C-PCM": 138.7}, {"member": "H₂O₂ with HF, as an oxidant", "note": "Oxidation in one step. Its zero leaves out the coming together of HF and H₂O₂ from a dilute bath, whose free energy is +10 kJ/mol by ωB97M-V at 1 mol/L, from three waters round each.", "ωB97M-V": 148.0, "PBE0-D3(BJ)": 134.5, "r²SCAN-D4": 100.1, "LC-ωPBE-D3(BJ)": 172.2, "ωB97M-V in C-PCM": 156.3}, {"member": "H₂O₂ with F⁻, as an oxidant", "note": "Oxidation in several steps. Its zero leaves out the coming together of F⁻ and H₂O₂ from a dilute bath, whose free energy is −6 kJ/mol by ωB97M-V at 1 mol/L, from three waters round each.", "ωB97M-V": 135.0, "PBE0-D3(BJ)": 122.3, "r²SCAN-D4": 90.8, "LC-ωPBE-D3(BJ)": 167.7, "ωB97M-V in C-PCM": 113.7}, {"member": "H₂O₂ with NH₃, as an oxidant", "note": "Oxidation in several steps. Its zero leaves out the coming together of NH₃ and H₂O₂ from a dilute bath, whose free energy is +3 kJ/mol by ωB97M-V at 1 mol/L, from three waters round each.", "ωB97M-V": 99.3, "PBE0-D3(BJ)": 89.8, "r²SCAN-D4": 62.0, "LC-ωPBE-D3(BJ)": 125.6, "ωB97M-V in C-PCM": 99.7}, {"member": "H₂O₂ with HCl, as an oxidant", "note": "Oxidation in one step. Its zero leaves out the coming together of Cl⁻, H₃O⁺ and H₂O₂ from a dilute bath, whose free energy is +42 kJ/mol by ωB97M-V at 1 mol/L, from three waters round each.", "ωB97M-V": 151.3, "PBE0-D3(BJ)": 135.0, "r²SCAN-D4": 98.7, "LC-ωPBE-D3(BJ)": 178.8, "ωB97M-V in C-PCM": 156.7}, {"member": "peracetic acid with HF, as an oxidant", "note": "Oxidation in one step. Its zero leaves out the coming together of C₂H₄O₃ and HF from a dilute bath, whose free energy is +7 kJ/mol by ωB97M-V at 1 mol/L, from three waters round each.", "ωB97M-V": 125.6, "PBE0-D3(BJ)": 117.1, "r²SCAN-D4": 94.9, "LC-ωPBE-D3(BJ)": 143.0, "ωB97M-V in C-PCM": 129.3}, {"member": "H₂SO₅, as an oxidant", "note": "Oxidation in one step. Its zero leaves out the coming together of HSO₅⁻ and H₃O⁺ from a dilute bath, whose free energy is +20 kJ/mol by ωB97M-V at 1 mol/L, from three waters round each.", "ωB97M-V": 140.2, "PBE0-D3(BJ)": 118.9, "r²SCAN-D4": 85.8, "LC-ωPBE-D3(BJ)": 160.4, "ωB97M-V in C-PCM": 152.6}, {"member": "ClO⁻, as an oxidant", "note": "Oxidation in one step.", "ωB97M-V": 74.8, "PBE0-D3(BJ)": 68.2, "r²SCAN-D4": 42.5, "LC-ωPBE-D3(BJ)": 102.1, "ωB97M-V in C-PCM": 67.2}], "agreement": {"margin": 4.0, "all methods": {"on_each_member's_sign": {"agree": 23, "disagree": 0}, "on_each_pair's_order": {"agree": 163, "disagree": 60, "too_close_to_tell": 30}}, "PBE0-D3(BJ) against ωB97M-V": {"on_each_member's_sign": {"agree": 23, "disagree": 0}, "on_each_pair's_order": {"agree": 197, "disagree": 14, "too_close_to_tell": 42}, "mean_difference": 0.287, "mean_absolute_difference_as_percent_of_the_mean_size": 8.9, "mean_absolute_difference_in_changes_between_members_as_percent_of_their_mean_size": 34.0}, "r²SCAN-D4 against ωB97M-V": {"on_each_member's_sign": {"agree": 23, "disagree": 0}, "on_each_pair's_order": {"agree": 178, "disagree": 45, "too_close_to_tell": 30}, "mean_difference": -16.2, "mean_absolute_difference_as_percent_of_the_mean_size": 17.7, "mean_absolute_difference_in_changes_between_members_as_percent_of_their_mean_size": 68.5}, "LC-ωPBE-D3(BJ) against ωB97M-V": {"on_each_member's_sign": {"agree": 23, "disagree": 0}, "on_each_pair's_order": {"agree": 226, "disagree": 4, "too_close_to_tell": 23}, "mean_difference": 21.7, "mean_absolute_difference_as_percent_of_the_mean_size": 18.7, "mean_absolute_difference_in_changes_between_members_as_percent_of_their_mean_size": 15.3}, "ωB97M-V in C-PCM against ωB97M-V": {"on_each_member's_sign": {"agree": 23, "disagree": 0}, "on_each_pair's_order": {"agree": 219, "disagree": 13, "too_close_to_tell": 21}, "mean_difference": 4.68, "mean_absolute_difference_as_percent_of_the_mean_size": 9.2, "mean_absolute_difference_in_changes_between_members_as_percent_of_their_mean_size": 40.1}}}, {"quantity": "the path's highest free energy above the separate reactants at 25 °C, in kJ/mol", "methods_and_checks": ["Each cluster is a free molecule, whose name gives the bond that breaks after a dash, or as atoms 1 and 2 of its SMILES, and one step's rate isn't a film's etch rate. The functionals' values are def2-TZVPD single points by PySCF 2.15.1, in SMD water unless another continuum is named, on B3LYP-D4's structures, which a learned potential proposed, and with B3LYP-D4's vibrations. Any CCSD(T) is Psi4 1.11's DLPNO, with MP2's correction to the basis limit and ωB97M-V's solvation. The separate reactants are the cluster alone, and the etchant with its waters, each at 1 mol/L but for water, which is pure. Every method's barrier is along the path whose top is the lowest found by ωB97M-V, though it may start from a minimum beside that path, and every method's highest free energy is on that same path, which needn't be the lowest by the other methods. These calculations missed their check against measurements. ωB97M-V's barriers are 13 kJ/mol (17%) off on average for molecules in water, and order 49 of 53 clearly different pairs rightly, but its differences are about as far off as the measured ones are large. Against films' etch rates it's 27 kJ/mol (30%) off for Si, Ge and their compounds, and 44 (54%) too low for metals' oxides. It orders only 24 of 35 clear pairs of films rightly, and wrongly makes nitride faster than silica in dilute HF, and Ge slower than Si in H₂O₂.", {"for": ["OH⁻", "H₃O⁺ (hydrolysis)", "water, helped by H₃PO₄", "water, helped by NH₃", "OH⁻ with N(CH₃)₄⁺"], "about": "Water's own path also runs in such a bath, so a barrier above water's doesn't mean that this etchant slows the step."}, {"for": ["H₃O⁺ (hydrolysis)"], "about": "H₃O⁺ has to stay beside the bond, and one of its own few waters attacks, so its barrier is probably higher than in a bath. "}, {"for": ["HF with H₃O⁺", "F⁻ with NH₄⁺", "HF₂⁻ with NH₄⁺", "OH⁻ with N(CH₃)₄⁺", "H₂O₂ with HF, as an oxidant", "H₂O₂ with F⁻, as an oxidant", "H₂O₂ with NH₃, as an oxidant", "H₂O₂ with HCl, as an oxidant", "peracetic acid with HF, as an oxidant", "H₂SO₅, as an oxidant"], "about": "The etchant's parts start together, and the cost of bringing them together from a dilute bath is left out."}, {"for": ["H₂O₂, as an oxidant", "HO₂⁻, as an oxidant", "peracetic acid, as an oxidant", "H₂O₂ with HF, as an oxidant", "H₂O₂ with F⁻, as an oxidant", "H₂O₂ with NH₃, as an oxidant", "H₂O₂ with HCl, as an oxidant", "peracetic acid with HF, as an oxidant", "H₂SO₅, as an oxidant"], "about": "In our oxidations by peroxides, ωB97M-V is on average 14 kJ/mol (about 12% of the barrier) above CCSD(T) at 100 highest saddles whose O–O is over 1.7 Å, by up to 49, but on average level with it at 292 shorter ones. So a barrier with a long O–O is probably too high, and its choice between two mechanisms with unlike O–O lengths is unreliable."}, {"for": ["H₂O₂, as an oxidant", "HO₂⁻, as an oxidant", "peracetic acid, as an oxidant", "H₂O₂ with HF, as an oxidant", "H₂O₂ with F⁻, as an oxidant", "H₂O₂ with NH₃, as an oxidant", "H₂O₂ with HCl, as an oxidant", "peracetic acid with HF, as an oxidant", "H₂SO₅, as an oxidant", "ClO⁻, as an oxidant"], "about": "The products' complex is the lowest oxidised form that was found, which may lie further steps beyond the last saddle."}, {"for": ["ClO⁻, as an oxidant"], "about": "The search sought only the transfer of the oxidant's O, and not of its Cl, which may be much faster."}], "members": [{"member": "water", "ωB97M-V": 136.5, "PBE0-D3(BJ)": 144.9, "r²SCAN-D4": 140.2, "LC-ωPBE-D3(BJ)": 155.2, "ωB97M-V in C-PCM": 164.9}, {"member": "OH⁻", "ωB97M-V": 55.5, "PBE0-D3(BJ)": 68.4, "r²SCAN-D4": 63.7, "LC-ωPBE-D3(BJ)": 74.1, "ωB97M-V in C-PCM": 58.2}, {"member": "H₃O⁺ (hydrolysis)", "ωB97M-V": 189.0, "PBE0-D3(BJ)": 193.8, "r²SCAN-D4": 189.8, "LC-ωPBE-D3(BJ)": 204.3, "ωB97M-V in C-PCM": 214.0}, {"member": "HF", "ωB97M-V": 123.2, "PBE0-D3(BJ)": 131.9, "r²SCAN-D4": 125.3, "LC-ωPBE-D3(BJ)": 144.1, "ωB97M-V in C-PCM": 143.8}, {"member": "F⁻", "ωB97M-V": 104.7, "PBE0-D3(BJ)": 119.5, "r²SCAN-D4": 102.4, "LC-ωPBE-D3(BJ)": 125.3, "ωB97M-V in C-PCM": 93.9}, {"member": "HF₂⁻", "ωB97M-V": 108.4, "PBE0-D3(BJ)": 119.4, "r²SCAN-D4": 110.8, "LC-ωPBE-D3(BJ)": 134.3, "ωB97M-V in C-PCM": 104.3}, {"member": "HF with H₃O⁺", "ωB97M-V": 143.3, "PBE0-D3(BJ)": 155.1, "r²SCAN-D4": 150.8, "LC-ωPBE-D3(BJ)": 163.5, "ωB97M-V in C-PCM": 176.4}, {"member": "F⁻ with NH₄⁺", "ωB97M-V": 132.5, "PBE0-D3(BJ)": 139.7, "r²SCAN-D4": 125.5, "LC-ωPBE-D3(BJ)": 151.0, "ωB97M-V in C-PCM": 121.4}, {"member": "HF₂⁻ with NH₄⁺", "ωB97M-V": 108.9, "PBE0-D3(BJ)": 120.7, "r²SCAN-D4": 114.4, "LC-ωPBE-D3(BJ)": 130.9, "ωB97M-V in C-PCM": 122.5}, {"member": "water, helped by H₃PO₄", "ωB97M-V": 139.2, "PBE0-D3(BJ)": 147.7, "r²SCAN-D4": 144.2, "LC-ωPBE-D3(BJ)": 154.7, "ωB97M-V in C-PCM": 149.5}, {"member": "water, helped by NH₃", "ωB97M-V": 90.7, "PBE0-D3(BJ)": 88.3, "r²SCAN-D4": 83.5, "LC-ωPBE-D3(BJ)": 104.6, "ωB97M-V in C-PCM": 89.9}, {"member": "OH⁻ with N(CH₃)₄⁺", "ωB97M-V": 44.1, "PBE0-D3(BJ)": 57.1, "r²SCAN-D4": 59.9, "LC-ωPBE-D3(BJ)": 63.4, "ωB97M-V in C-PCM": 45.1}, {"member": "NH₂O⁻", "ωB97M-V": 78.8, "PBE0-D3(BJ)": 88.7, "r²SCAN-D4": 76.7, "LC-ωPBE-D3(BJ)": 96.4, "ωB97M-V in C-PCM": 71.1}, {"member": "H₂O₂, as an oxidant", "ωB97M-V": 135.3, "PBE0-D3(BJ)": 128.7, "r²SCAN-D4": 101.3, "LC-ωPBE-D3(BJ)": 156.5, "ωB97M-V in C-PCM": 139.1}, {"member": "HO₂⁻, as an oxidant", "ωB97M-V": 84.4, "PBE0-D3(BJ)": 77.4, "r²SCAN-D4": 53.7, "LC-ωPBE-D3(BJ)": 118.5, "ωB97M-V in C-PCM": 78.2}, {"member": "peracetic acid, as an oxidant", "ωB97M-V": 130.2, "PBE0-D3(BJ)": 118.4, "r²SCAN-D4": 89.2, "LC-ωPBE-D3(BJ)": 152.2, "ωB97M-V in C-PCM": 138.7}, {"member": "H₂O₂ with HF, as an oxidant", "ωB97M-V": 148.0, "PBE0-D3(BJ)": 134.5, "r²SCAN-D4": 100.1, "LC-ωPBE-D3(BJ)": 172.2, "ωB97M-V in C-PCM": 156.3}, {"member": "H₂O₂ with F⁻, as an oxidant", "ωB97M-V": 135.0, "PBE0-D3(BJ)": 122.3, "r²SCAN-D4": 90.8, "LC-ωPBE-D3(BJ)": 167.7, "ωB97M-V in C-PCM": 113.7}, {"member": "H₂O₂ with NH₃, as an oxidant", "ωB97M-V": 99.3, "PBE0-D3(BJ)": 89.8, "r²SCAN-D4": 62.0, "LC-ωPBE-D3(BJ)": 125.6, "ωB97M-V in C-PCM": 99.7}, {"member": "H₂O₂ with HCl, as an oxidant", "ωB97M-V": 151.3, "PBE0-D3(BJ)": 135.0, "r²SCAN-D4": 98.7, "LC-ωPBE-D3(BJ)": 178.8, "ωB97M-V in C-PCM": 156.7}, {"member": "peracetic acid with HF, as an oxidant", "ωB97M-V": 125.6, "PBE0-D3(BJ)": 117.1, "r²SCAN-D4": 94.9, "LC-ωPBE-D3(BJ)": 143.0, "ωB97M-V in C-PCM": 129.3}, {"member": "H₂SO₅, as an oxidant", "ωB97M-V": 140.2, "PBE0-D3(BJ)": 118.9, "r²SCAN-D4": 85.8, "LC-ωPBE-D3(BJ)": 160.4, "ωB97M-V in C-PCM": 152.6}, {"member": "ClO⁻, as an oxidant", "ωB97M-V": 74.8, "PBE0-D3(BJ)": 68.2, "r²SCAN-D4": 42.5, "LC-ωPBE-D3(BJ)": 102.1, "ωB97M-V in C-PCM": 67.2}], "agreement": {"margin": 4.0, "all methods": {"on_each_member's_sign": {"agree": 23, "disagree": 0}, "on_each_pair's_order": {"agree": 163, "disagree": 60, "too_close_to_tell": 30}}, "PBE0-D3(BJ) against ωB97M-V": {"on_each_member's_sign": {"agree": 23, "disagree": 0}, "on_each_pair's_order": {"agree": 197, "disagree": 14, "too_close_to_tell": 42}, "mean_difference": 0.287, "mean_absolute_difference_as_percent_of_the_mean_size": 8.9, "mean_absolute_difference_in_changes_between_members_as_percent_of_their_mean_size": 34.0}, "r²SCAN-D4 against ωB97M-V": {"on_each_member's_sign": {"agree": 23, "disagree": 0}, "on_each_pair's_order": {"agree": 178, "disagree": 45, "too_close_to_tell": 30}, "mean_difference": -16.2, "mean_absolute_difference_as_percent_of_the_mean_size": 17.7, "mean_absolute_difference_in_changes_between_members_as_percent_of_their_mean_size": 68.5}, "LC-ωPBE-D3(BJ) against ωB97M-V": {"on_each_member's_sign": {"agree": 23, "disagree": 0}, "on_each_pair's_order": {"agree": 226, "disagree": 4, "too_close_to_tell": 23}, "mean_difference": 21.7, "mean_absolute_difference_as_percent_of_the_mean_size": 18.7, "mean_absolute_difference_in_changes_between_members_as_percent_of_their_mean_size": 15.3}, "ωB97M-V in C-PCM against ωB97M-V": {"on_each_member's_sign": {"agree": 23, "disagree": 0}, "on_each_pair's_order": {"agree": 219, "disagree": 13, "too_close_to_tell": 21}, "mean_difference": 4.68, "mean_absolute_difference_as_percent_of_the_mean_size": 9.2, "mean_absolute_difference_in_changes_between_members_as_percent_of_their_mean_size": 40.1}}}, {"quantity": "the free energy of the whole reaction with the neutral reagent, between separate molecules with no explicit water at 25 °C, in kJ/mol", "methods_and_checks": ["Each cluster is a free molecule, whose name gives the bond that breaks after a dash, or as atoms 1 and 2 of its SMILES, and one step's rate isn't a film's etch rate. The functionals' values are def2-TZVPD single points by PySCF 2.15.1, in SMD water unless another continuum is named, on B3LYP-D4's structures, which a learned potential proposed, and with B3LYP-D4's vibrations. Any CCSD(T) is Psi4 1.11's DLPNO, with MP2's correction to the basis limit and ωB97M-V's solvation. The separate reactants are the cluster alone, and the etchant with its waters, each at 1 mol/L but for water, which is pure.", "Against eight measured equilibria, ωB97M-V's net reactions are 28 kJ/mol (109%) too favourable for the four in which HF replaces a borate's OH, and 6 (47%) off on average for the rest.", {"for": ["HF"], "about": "Against the NBS tables (Wagman et al., J. Phys. Chem. Ref. Data 11, Suppl. 2, 1982), ωB97M-V in SMD hydrates a lone HF 14 kJ/mol (43%) too weakly, and a water 4 kJ/mol (16%) too strongly, which by itself makes the side with HF too high."}], "members": [{"member": "water", "ωB97M-V": -40.4, "PBE0-D3(BJ)": -23.0, "r²SCAN-D4": -36.6, "LC-ωPBE-D3(BJ)": -29.8, "CCSD(T)": -34.1, "ωB97M-V in C-PCM": -44.6}, {"member": "HF", "ωB97M-V": -72.3, "PBE0-D3(BJ)": -52.2, "r²SCAN-D4": -69.0, "LC-ωPBE-D3(BJ)": -60.0, "CCSD(T)": -64.9, "ωB97M-V in C-PCM": -71.3}, {"member": "H₂O₂, as an oxidant", "ωB97M-V": -399.2, "PBE0-D3(BJ)": -377.5, "r²SCAN-D4": -389.2, "LC-ωPBE-D3(BJ)": -392.1, "CCSD(T)": -405.2, "ωB97M-V in C-PCM": -396.7}, {"member": "peracetic acid, as an oxidant", "ωB97M-V": -402.5, "PBE0-D3(BJ)": -378.5, "r²SCAN-D4": -383.0, "LC-ωPBE-D3(BJ)": -396.5, "CCSD(T)": -405.8, "ωB97M-V in C-PCM": -398.1}, {"member": "H₂SO₅, as an oxidant", "ωB97M-V": -421.4, "PBE0-D3(BJ)": -399.6, "r²SCAN-D4": -403.7, "LC-ωPBE-D3(BJ)": -417.8, "CCSD(T)": -425.0, "ωB97M-V in C-PCM": -418.0}], "agreement": {"margin": 4.0, "all methods": {"on_each_member's_sign": {"agree": 5, "disagree": 0}, "on_each_pair's_order": {"agree": 9, "disagree": 1}}, "PBE0-D3(BJ) against ωB97M-V": {"on_each_member's_sign": {"agree": 5, "disagree": 0}, "on_each_pair's_order": {"agree": 9, "disagree": 0, "too_close_to_tell": 1}, "mean_difference": 21.0, "mean_absolute_difference_as_percent_of_the_mean_size": 7.9, "mean_absolute_difference_in_changes_between_members_as_percent_of_their_mean_size": 1.4}, "r²SCAN-D4 against ωB97M-V": {"on_each_member's_sign": {"agree": 5, "disagree": 0}, "on_each_pair's_order": {"agree": 9, "disagree": 0, "too_close_to_tell": 1}, "mean_difference": 10.9, "mean_absolute_difference_as_percent_of_the_mean_size": 4.1, "mean_absolute_difference_in_changes_between_members_as_percent_of_their_mean_size": 4.2}, "LC-ωPBE-D3(BJ) against ωB97M-V": {"on_each_member's_sign": {"agree": 5, "disagree": 0}, "on_each_pair's_order": {"agree": 9, "disagree": 0, "too_close_to_tell": 1}, "mean_difference": 7.92, "mean_absolute_difference_as_percent_of_the_mean_size": 3.0, "mean_absolute_difference_in_changes_between_members_as_percent_of_their_mean_size": 2.0}, "CCSD(T) against ωB97M-V": {"on_each_member's_sign": {"agree": 5, "disagree": 0}, "on_each_pair's_order": {"agree": 9, "disagree": 0, "too_close_to_tell": 1}, "mean_difference": 0.16, "mean_absolute_difference_as_percent_of_the_mean_size": 2.0, "mean_absolute_difference_in_changes_between_members_as_percent_of_their_mean_size": 3.4}, "ωB97M-V in C-PCM against ωB97M-V": {"on_each_member's_sign": {"agree": 5, "disagree": 0}, "on_each_pair's_order": {"agree": 9, "disagree": 0, "too_close_to_tell": 1}, "mean_difference": 1.42, "mean_absolute_difference_as_percent_of_the_mean_size": 1.2, "mean_absolute_difference_in_changes_between_members_as_percent_of_their_mean_size": 1.8}}}]}